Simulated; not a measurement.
{"material": "amorphous Ti₈₀Si₁₅Ba₅ oxide", "family": "optical oxide films and glasses", "design": {"base": "Ti", "second": "Si", "second_percent": 15, "third": "Ba", "third_percent": 5, "fourth": null, "fourth_percent": 0}, "nominal_atomic_percent": {"Ba": 1.69, "O": 66.1, "Si": 5.08, "Ti": 27.12}, "method": "One cell of this glass, which learned potentials quenched from the melt and DFT then relaxed. One cell's values scatter about the glass's. Springs kept the hot anions from pairing. So fast a quench leaves more disorder than a real glass has, and the composition may really crystallise or unmix. VASP then calculated the cells in r²SCAN+rVV10 at one k-point, without spin. A cell counts as relaxed if no force is over 0.15 eV/Å. A learned potential proposes how the ions follow a strain or a field, and directions in which it slides are pinned. That can leave one cell's modulus a fifth too high. The moduli are Voigt's averages, an upper bound. Neighbours are counted within 1.32 times the cation's usual distance to its three nearest anions, and their means are over the cations. The mean bond length averages each kind of bond's median. The formation energy is from the elements' crystals and molecules, whose runs had their own cutoff and k-meshes, with no correction. The electrons' responses are plain r²SCAN's. The spectrum is of independent electrons on a finer mesh, with the empty bands raised by HSE06's shift. Tauc's line is fitted where α is 30,000 to 200,000 per cm, and no gap is given where it ends well below the cells' lowest transitions. The index is at 633 nm, from ε∞ in a finite field, with that spectrum's dispersion.", "check_against_measurements": {"summary": "Against measurements on dense films and bulk glasses of oxides and oxynitrides, this method's mean error, and its root-mean-square error in a change, were: density 1% low and 5% (45 cases); Young's modulus 18% low and 21% (29 cases); index 1% high and 3% (34 cases); dielectric constant κ 3% low and 37% (76 cases); Tauc gap 13% low and 23% (31 cases, and 1 with no value). Over amorphous materials of all sorts, they were 1% high and 2% for 50 bond lengths, and 1% high and 13% for 53 coordination numbers. No formation energy or thermal conductivity was compared.", "properties": {"density": {"bar": "met", "least_change_taken_as_resolved": "12%"}, "Young's modulus": {"bar": "missed, with an error in a change of 21% (23% among films), against a bar of 11% and 64% for predicting no change", "least_change_taken_as_resolved": "26%"}, "refractive index": {"bar": "missed, with an error in a change of 4.1% among films, against a bar of 3.5% and 19% for predicting no change", "least_change_taken_as_resolved": "7%"}, "dielectric constant κ": {"bar": "missed, with an error in a change of 37% (45% among films), against a bar of 15% and 90% for predicting no change", "least_change_taken_as_resolved": "57%"}, "Tauc gap": {"bar": "missed, with an error in a change of 23%, against a bar of 9% and 39% for predicting no change", "least_change_taken_as_resolved": "26%"}, "mean bond length": {"bar": "missed, with an error in a change of 2.7% among films, against a bar of 2% and 22% for predicting no change", "least_change_taken_as_resolved": "4%"}, "mean coordination number": {"bar": "missed, with an error in a change of 13% (15% among films), against a bar of 10% and 69% for predicting no change", "least_change_taken_as_resolved": "17%"}}}, "atoms_in_the_cell": {"Ba": 2, "O": 66, "Si": 5, "Ti": 27}, "density_g_per_cm3": 3.753, "youngs_modulus_gpa": 105.327, "mean_coordination": 5.676, "mean_bond_length_angstrom": 1.99, "formation_energy_ev_per_atom": -3.271, "static_dielectric_constant": 20.565, "refractive_index": 2.199, "tauc_gap_ev": 4.214, "bulk_modulus_gpa": 93.285, "shear_modulus_gpa": 40.145, "electronic_dielectric_constant": 4.585, "hse06_gap_between_levels_at_gamma_ev": 4.213, "failures": [], "structure_from_the_learned_potential": {"cubic_cell_side_angstrom": 10.664, "positions_angstrom": {"Ba": [[4.009, 5.97, 3.033], [9.257, 3.0, 0.465]], "O": [[4.415, 1.201, 3.599], [10.2, 7.556, 1.26], [0.045, 7.466, 9.699], [0.724, 3.161, 2.469], [8.45, 9.117, 9.172], [1.398, 9.431, 8.895], [7.007, 9.892, 3.389], [9.334, 5.065, 9.478], [5.13, 2.247, 0.823], [9.234, 5.397, 2.095], [3.848, 10.1, 7.545], [9.429, 0.926, 2.454], [0.299, 5.163, 4.11], [4.594, 3.588, 4.493], [10.094, 5.532, 6.536], [5.03, 9.955, 1.84], [7.422, 4.835, 7.093], [0.895, 2.878, 5.126], [6.899, 1.488, 2.294], [4.643, 7.393, 0.815], [1.726, 3.506, 0.168], [8.64, 0.632, 5.204], [1.54, 6.546, 2.192], [8.124, 9.083, 1.224], [5.504, 1.336, 8.901], [8.896, 7.078, 4.116], [1.125, 4.761, 8.444], [10.578, 10.259, 0.403], [1.743, 1.291, 8.959], [8.651, 6.955, 7.925], [3.544, 0.13, 10.094], [2.318, 8.963, 0.707], [5.328, 0.128, 5.571], [6.357, 4.302, 2.387], [3.037, 1.636, 6.443], [7.65, 4.971, 4.725], [3.272, 9.16, 3.727], [0.244, 9.134, 3.013], [1.224, 0.495, 4.045], [2.43, 6.189, 10.309], [1.729, 1.163, 1.325], [6.359, 6.485, 9.402], [5.279, 5.74, 5.8], [9.211, 3.11, 3.815], [7.521, 7.765, 6.051], [10.594, 1.04, 6.881], [3.669, 2.987, 8.885], [1.707, 9.762, 6.13], [5.517, 2.841, 6.747], [4.449, 4.697, 10.473], [2.759, 5.487, 5.689], [3.85, 7.748, 6.605], [6.62, 7.017, 2.896], [3.399, 3.3, 2.28], [1.259, 7.186, 7.283], [7.014, 3.771, 9.744], [5.483, 8.478, 4.769], [3.855, 5.603, 8.143], [6.014, 9.73, 10.338], [0.967, 7.475, 4.618], [6.604, 9.296, 7.693], [8.137, 0.945, 7.832], [6.649, 2.491, 4.505], [9.247, 9.41, 6.817], [7.748, 0.823, 10.606], [3.875, 8.175, 9.216]], "Si": [[9.136, 0.366, 6.718], [3.952, 6.108, 6.626], [8.12, 8.516, 7.602], [0.098, 3.566, 3.906], [2.06, 2.785, 1.587]], "Ti": [[6.157, 4.093, 5.644], [4.598, 1.927, 5.427], [4.937, 10.05, 3.669], [1.618, 9.251, 4.362], [8.114, 1.614, 3.803], [7.661, 5.485, 2.936], [2.365, 8.714, 7.644], [6.969, 0.222, 9.098], [4.581, 6.494, 9.861], [3.537, 1.16, 8.47], [0.29, 0.146, 2.308], [8.415, 6.106, 6.019], [1.05, 6.079, 5.73], [10.467, 6.802, 2.912], [7.595, 5.274, 8.882], [4.278, 9.101, 0.166], [1.402, 7.377, 0.549], [10.532, 6.124, 8.488], [6.868, 10.426, 1.301], [1.683, 0.029, 10.246], [5.331, 2.691, 2.664], [5.306, 3.063, 9.962], [5.151, 9.238, 6.551], [7.246, 8.227, 4.102], [1.322, 1.223, 5.783], [2.56, 4.451, 9.482], [9.432, 8.833, 0.03]]}}, "structure_relaxed_by_dft": {"cubic_cell_side_angstrom": 10.693, "positions_angstrom": {"Ba": [[4.006, 5.958, 3.028], [9.274, 3.017, 0.472]], "O": [[4.454, 1.207, 3.609], [10.215, 7.601, 1.263], [0.037, 7.468, 9.726], [0.73, 3.152, 2.482], [8.47, 9.149, 9.2], [1.427, 9.424, 8.944], [7.027, 9.921, 3.428], [9.34, 5.072, 9.477], [5.172, 2.251, 0.812], [9.255, 5.427, 2.111], [3.842, 10.11, 7.572], [9.442, 0.908, 2.475], [0.287, 5.173, 4.118], [4.618, 3.598, 4.493], [10.116, 5.558, 6.553], [5.062, 9.961, 1.862], [7.439, 4.862, 7.091], [0.875, 2.887, 5.144], [6.914, 1.487, 2.316], [4.68, 7.398, 0.826], [1.737, 3.535, 0.178], [8.695, 0.671, 5.23], [1.522, 6.56, 2.179], [8.149, 9.127, 1.23], [5.518, 1.336, 8.918], [8.928, 7.121, 4.131], [1.134, 4.793, 8.475], [10.625, 10.282, 0.414], [1.756, 1.269, 9.0], [8.682, 6.986, 7.926], [3.57, 0.115, 10.128], [2.344, 8.972, 0.714], [5.324, 0.126, 5.606], [6.379, 4.306, 2.397], [3.055, 1.628, 6.453], [7.665, 5.002, 4.728], [3.271, 9.216, 3.76], [0.273, 9.175, 3.0], [1.226, 0.503, 4.067], [2.448, 6.22, 10.331], [1.751, 1.168, 1.325], [6.388, 6.503, 9.416], [5.285, 5.754, 5.813], [9.222, 3.129, 3.792], [7.537, 7.792, 6.066], [10.648, 1.039, 6.925], [3.664, 2.977, 8.913], [1.681, 9.782, 6.149], [5.512, 2.874, 6.769], [4.448, 4.7, 10.496], [2.751, 5.511, 5.719], [3.85, 7.766, 6.638], [6.625, 7.034, 2.921], [3.417, 3.292, 2.282], [1.243, 7.211, 7.288], [7.018, 3.765, 9.736], [5.492, 8.506, 4.791], [3.867, 5.614, 8.17], [6.043, 9.774, 10.377], [0.969, 7.497, 4.617], [6.617, 9.32, 7.714], [8.162, 0.94, 7.859], [6.67, 2.489, 4.547], [9.27, 9.445, 6.837], [7.775, 0.836, 10.642], [3.949, 8.189, 9.262]], "Si": [[9.179, 0.378, 6.745], [3.958, 6.119, 6.648], [8.143, 8.548, 7.628], [0.086, 3.573, 3.913], [2.065, 2.79, 1.588]], "Ti": [[6.173, 4.105, 5.635], [4.628, 1.938, 5.447], [4.948, 10.078, 3.689], [1.605, 9.283, 4.367], [8.135, 1.626, 3.815], [7.66, 5.501, 2.94], [2.332, 8.741, 7.624], [6.994, 0.228, 9.133], [4.613, 6.512, 9.893], [3.555, 1.136, 8.508], [0.3, 0.167, 2.32], [8.443, 6.143, 6.022], [1.04, 6.1, 5.73], [10.484, 6.806, 2.902], [7.603, 5.274, 8.883], [4.308, 9.107, 0.176], [1.404, 7.399, 0.53], [10.553, 6.138, 8.506], [6.896, 10.464, 1.311], [1.705, 0.008, 10.283], [5.339, 2.687, 2.655], [5.307, 3.073, 9.972], [5.156, 9.256, 6.58], [7.257, 8.25, 4.122], [1.334, 1.242, 5.802], [2.576, 4.465, 9.504], [9.46, 8.864, 0.038]]}}, "run_times": ["melt and quench on the learned potential PET-MAD-S 1.6 (with VASP's single points, to correct its pressure), 6 runs (98 to 100 atoms): 6,156 to 8,752 s each on 4 vCPUs (AMD EPYC, Intel Xeon).", "r²SCAN+rVV10 relaxation in VASP, 6 runs (98 to 100 atoms): 592 to 2,189 s each on 16 vCPUs (AMD EPYC).", "r²SCAN response to a field in VASP, 4 runs (98 to 100 atoms): 1,419 to 2,280 s each on 16 vCPUs (AMD EPYC, Intel Xeon).", "r²SCAN+rVV10 force constants in VASP, 4 runs (98 to 100 atoms): 789 to 2,385 s each on 16 vCPUs (AMD EPYC).", "r²SCAN+rVV10 elastic constants in VASP, 6 runs (98 to 100 atoms): 1,626 to 3,113 s each on 16 vCPUs (AMD EPYC, Intel Xeon).", "HSE06 levels in VASP, 4 runs (98 to 100 atoms): 257 to 461 s each on 16 vCPUs (AMD EPYC).", "r²SCAN optical spectrum in VASP, 4 runs (98 to 100 atoms): 552 to 1,587 s each on 16 vCPUs (AMD EPYC, Intel Xeon)."]}